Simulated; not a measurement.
{"material": "amorphous Mg₀.₇Ba₀.₃O₁ on GaN", "family": "amorphous insulators on GaN and silicon carbide", "design": {"channel": "GaN", "host": "Mg", "guest": "Ba", "share": 0.3, "nitrogen": 0}, "what": "one periodic stack of amorphous Mg₀.₇Ba₀.₃O₁ and GaN(0001), with two interfaces", "formula": "Ba18Ga120Mg42H18N120O69", "method": "Quenched from the melt with the learned potential PET-MAD, and partly relaxed in r²SCAN with the channel's inner planes held. The barriers use this stack's line-up, HSE06 edges for the channel, and dielectric-dependent PBE0 edges for the vibrating glass. The channel is two mirrored halves, whose backs are capped with hydrogen and face each other across a gap.", "check_against_measurements": {"summary": "Barriers for holes were compared with 18 photoemission values from three groups, mostly of simple oxides on GaN. A change of insulator within one group's values was 0.63 eV off, against 1.03 eV for predicting no change, but among the metal oxides alone it was hardly better than predicting no change. Barriers for electrons failed the same check (1.6 eV off, no better than no change), and oxynitrides, the interface's own dipole and the other properties are unchecked.", "properties": {"barrier for holes": {"bar": "missed, with an error in a change of 0.63 eV, where 0.5 was allowed and predicting no change gives 1.03", "least_change_taken_as_resolved": "0.65 eV"}}, "failed": {"barrier for electrons": "an error in a change of 1.63 eV, against a bar of 0.50 and 1.60 for predicting no change"}}, "known_limit": "Against 12 measured cases on GaN and SiC, ten of this method's conduction edges were within about 0.8 eV, as often high as low. MgO's was about 3 eV too low, and that of an oxide of Al and Ti 1.5 eV too high. So a change in the barrier for electrons between insulators was no better than predicting none.", "caveats": ["By our own rule, a cell is partly crystallised if its cations' strongest Bragg peak is over half a perfect crystal's. Glassy ones have 0.15 to 0.4 of it, and some lie between.", "The hybrid's gaps of these glasses can miss those of real films by about 2 eV either way. Silica's is 9.9 eV against a measured 8.9 (Afanas'ev and Stesmans, 2000), and MgO's barriers on GaN are 2.3 eV for holes and 0.1 for electrons, against a measured 1.2 and 2.8 (Supardan and colleagues, 2019)."], "why_null": "On GaN, this method put the conduction edge about 3 eV too low for MgO, and 1.5 eV too high for an oxide of Al and Ti, so it gives no barrier for electrons for insulators like those.", "against_photoemission": "This very pair wasn't compared. In the check's MgO on GaN, the insulator's conduction edge over the channel's valence edge is 2.91 eV below one group's measured value, and the barrier for holes is 1.12 eV above one group's measured value. This design may miss by another amount.", "quench_ps": 13.8, "partly_crystallised": false, "strongest_bragg_peak_of_the_cations": 0.151, "barriers_ev": {"electrons": null, "holes": 0.534}, "r2scan_gap_at_one_k_point_ev": 1.557, "largest_force_left_ev_angstrom": 0.183, "structure_from_learned_potential": {"lattice_angstrom": [[9.567, 5.524, 0.0], [-9.567, 5.524, 0.0], [0.0, 0.0, 49.87]], "sites_fractional": [["Ga", 0.9795, 0.4777, 0.5612], ["Ga", 0.1637, 0.8324, 0.5659], ["Ga", 0.9992, 0.0056, 0.5657], ["Ga", 0.1685, 0.3336, 0.5652], ["Ga", 0.3305, 0.661, 0.5638], ["Ga", 0.3338, 0.1681, 0.5635], ["Ga", 0.5066, 0.5056, 0.5633], ["Ga", 0.6637, 0.8315, 0.565], ["Ga", 0.4985, 0.0007, 0.5621], ["Ga", 0.6672, 0.3334, 0.5511], ["Ga", 0.8359, 0.6596, 0.5648], ["Ga", 0.8399, 0.1901, 0.5579], ["N", 0.1559, 0.6574, 0.5529], ["N", 0.3306, 0.9991, 0.5505], ["N", 0.1678, 0.1673, 0.5508], ["N", 0.3364, 0.499, 0.5503], ["N", 0.4965, 0.8317, 0.5504], ["N", 0.4995, 0.3349, 0.5491], ["N", 0.6739, 0.671, 0.5509], ["N", 0.8288, 0.0077, 0.5517], ["N", 0.6615, 0.1629, 0.5471], ["N", 0.8324, 0.5007, 0.5463], ["N", 0.9983, 0.8347, 0.5519], ["N", 0.0148, 0.3372, 0.5466], ["Ga", 0.166, 0.6663, 0.512], ["Ga", 0.3321, 0.9996, 0.5112], ["Ga", 0.1657, 0.1667, 0.5116], ["Ga", 0.3327, 0.4994, 0.5113], ["Ga", 0.4998, 0.8324, 0.5111], ["Ga", 0.4959, 0.3335, 0.5094], ["Ga", 0.6681, 0.6675, 0.5114], ["Ga", 0.8329, 0.9994, 0.5116], ["Ga", 0.6654, 0.1629, 0.5081], ["Ga", 0.8365, 0.5039, 0.5081], ["Ga", 0.0003, 0.8342, 0.5121], ["Ga", 0.0035, 0.3346, 0.5088], ["N", 0.0, 0.5, 0.4977], ["N", 0.1667, 0.8333, 0.4977], ["N", 0.0, 0.0, 0.4977], ["N", 0.1667, 0.3333, 0.4977], ["N", 0.3333, 0.6667, 0.4977], ["N", 0.3333, 0.1667, 0.4977], ["N", 0.5, 0.5, 0.4977], ["N", 0.6667, 0.8333, 0.4977], ["N", 0.5, 0.0, 0.4977], ["N", 0.6667, 0.3333, 0.4977], ["N", 0.8333, 0.6667, 0.4977], ["N", 0.8333, 0.1667, 0.4977], ["Ga", 0.0, 0.5, 0.4585], ["Ga", 0.1667, 0.8333, 0.4585], ["Ga", 0.0, 0.0, 0.4585], ["Ga", 0.1667, 0.3333, 0.4585], ["Ga", 0.3333, 0.6667, 0.4585], ["Ga", 0.3333, 0.1667, 0.4585], ["Ga", 0.5, 0.5, 0.4585], ["Ga", 0.6667, 0.8333, 0.4585], ["Ga", 0.5, 0.0, 0.4585], ["Ga", 0.6667, 0.3333, 0.4585], ["Ga", 0.8333, 0.6667, 0.4585], ["Ga", 0.8333, 0.1667, 0.4585], ["N", 0.1667, 0.6667, 0.4456], ["N", 0.3333, 1.0, 0.4456], ["N", 0.1667, 0.1667, 0.4456], ["N", 0.3333, 0.5, 0.4456], ["N", 0.5, 0.8333, 0.4456], ["N", 0.5, 0.3333, 0.4456], ["N", 0.6667, 0.6667, 0.4456], ["N", 0.8333, 1.0, 0.4456], ["N", 0.6667, 0.1667, 0.4456], ["N", 0.8333, 0.5, 0.4456], ["N", 0.0, 0.8333, 0.4456], ["N", 1.0, 0.3333, 0.4456], ["Ga", 0.1667, 0.6667, 0.4064], ["Ga", 0.3333, 1.0, 0.4064], ["Ga", 0.1667, 0.1667, 0.4064], ["Ga", 0.3333, 0.5, 0.4064], ["Ga", 0.5, 0.8333, 0.4064], ["Ga", 0.5, 0.3333, 0.4064], ["Ga", 0.6667, 0.6667, 0.4064], ["Ga", 0.8333, 1.0, 0.4064], ["Ga", 0.6667, 0.1667, 0.4064], ["Ga", 0.8333, 0.5, 0.4064], ["Ga", 0.0, 0.8333, 0.4064], ["Ga", 1.0, 0.3333, 0.4064], ["N", 0.0, 0.5, 0.3935], ["N", 0.1667, 0.8333, 0.3935], ["N", 0.0, 0.0, 0.3935], ["N", 0.1667, 0.3333, 0.3935], ["N", 0.3333, 0.6667, 0.3935], ["N", 0.3333, 0.1667, 0.3935], ["N", 0.5, 0.5, 0.3935], ["N", 0.6667, 0.8333, 0.3935], ["N", 0.5, 0.0, 0.3935], ["N", 0.6667, 0.3333, 0.3935], ["N", 0.8333, 0.6667, 0.3935], ["N", 0.8333, 0.1667, 0.3935], ["Ga", 0.0, 0.5, 0.3543], ["Ga", 0.1667, 0.8333, 0.3543], ["Ga", 0.0, 0.0, 0.3543], ["Ga", 0.1667, 0.3333, 0.3543], ["Ga", 0.3333, 0.6667, 0.3543], ["Ga", 0.3333, 0.1667, 0.3543], ["Ga", 0.5, 0.5, 0.3543], ["Ga", 0.6667, 0.8333, 0.3543], ["Ga", 0.5, 0.0, 0.3543], ["Ga", 0.6667, 0.3333, 0.3543], ["Ga", 0.8333, 0.6667, 0.3543], ["Ga", 0.8333, 0.1667, 0.3543], ["N", 0.1667, 0.6667, 0.3415], ["N", 0.3333, 1.0, 0.3415], ["N", 0.1667, 0.1667, 0.3415], ["N", 0.3333, 0.5, 0.3415], ["N", 0.5, 0.8333, 0.3415], ["N", 0.5, 0.3333, 0.3415], ["N", 0.6667, 0.6667, 0.3415], ["N", 0.8333, 1.0, 0.3415], ["N", 0.6667, 0.1667, 0.3415], ["N", 0.8333, 0.5, 0.3415], ["N", 0.0, 0.8333, 0.3415], ["N", 1.0, 0.3333, 0.3415], ["H", 0.3333, 1.0, 0.321], ["H", 0.1667, 0.1667, 0.321], ["H", 0.3333, 0.5, 0.321], ["H", 0.5, 0.8333, 0.321], ["H", 0.6667, 0.6667, 0.321], ["H", 0.6667, 0.1667, 0.321], ["H", 0.8333, 0.5, 0.321], ["H", 0.0, 0.8333, 0.321], ["H", 1.0, 0.3333, 0.321], ["Ga", 0.0017, 0.5047, 0.0083], ["Ga", 0.165, 0.8403, 0.9981], ["Ga", 0.9959, 0.0032, 0.0003], ["Ga", 0.1698, 0.3322, 0.0071], ["Ga", 0.3364, 0.6684, 0.9975], ["Ga", 0.3407, 0.1738, 0.9997], ["Ga", 0.5029, 0.5002, 0.9971], ["Ga", 0.6671, 0.8375, 0.9988], ["Ga", 0.4955, 0.9971, 0.9977], ["Ga", 0.6639, 0.3287, 0.997], ["Ga", 0.8308, 0.6696, 0.0068], ["Ga", 0.8261, 0.1629, 0.998], ["N", 0.1692, 0.6724, 0.0119], ["N", 0.3313, 0.0013, 0.0126], ["N", 0.1671, 0.1656, 0.0141], ["N", 0.335, 0.5019, 0.0123], ["N", 0.4979, 0.8319, 0.0126], ["N", 0.5067, 0.3397, 0.0127], ["N", 0.6645, 0.6684, 0.0132], ["N", 0.8317, 0.0033, 0.0134], ["N", 0.6636, 0.1649, 0.0124], ["N", 0.8318, 0.5003, 0.0126], ["N", 0.999, 0.8355, 0.0132], ["N", 0.9995, 0.3338, 0.0119], ["Ga", 0.171, 0.6711, 0.0524], ["Ga", 0.3345, 0.0008, 0.0514], ["Ga", 0.1673, 0.1644, 0.0531], ["Ga", 0.3365, 0.5029, 0.0522], ["Ga", 0.5005, 0.8345, 0.0513], ["Ga", 0.501, 0.3344, 0.0514], ["Ga", 0.664, 0.6672, 0.0525], ["Ga", 0.8324, 0.9999, 0.0519], ["Ga", 0.6652, 0.1656, 0.0512], ["Ga", 0.8298, 0.498, 0.0534], ["Ga", 0.0021, 0.8354, 0.0527], ["Ga", 0.998, 0.3302, 0.0534], ["N", 0.0, 0.5, 0.0649], ["N", 0.1667, 0.8333, 0.0649], ["N", 0.0, 0.0, 0.0649], ["N", 0.1667, 0.3333, 0.0649], ["N", 0.3333, 0.6667, 0.0649], ["N", 0.3333, 0.1667, 0.0649], ["N", 0.5, 0.5, 0.0649], ["N", 0.6667, 0.8333, 0.0649], ["N", 0.5, 0.0, 0.0649], ["N", 0.6667, 0.3333, 0.0649], ["N", 0.8333, 0.6667, 0.0649], ["N", 0.8333, 0.1667, 0.0649], ["Ga", 0.0, 0.5, 0.1042], ["Ga", 0.1667, 0.8333, 0.1042], ["Ga", 0.0, 0.0, 0.1042], ["Ga", 0.1667, 0.3333, 0.1042], ["Ga", 0.3333, 0.6667, 0.1042], ["Ga", 0.3333, 0.1667, 0.1042], ["Ga", 0.5, 0.5, 0.1042], ["Ga", 0.6667, 0.8333, 0.1042], ["Ga", 0.5, 0.0, 0.1042], ["Ga", 0.6667, 0.3333, 0.1042], ["Ga", 0.8333, 0.6667, 0.1042], ["Ga", 0.8333, 0.1667, 0.1042], ["N", 0.1667, 0.6667, 0.117], ["N", 0.3333, 1.0, 0.117], ["N", 0.1667, 0.1667, 0.117], ["N", 0.3333, 0.5, 0.117], ["N", 0.5, 0.8333, 0.117], ["N", 0.5, 0.3333, 0.117], ["N", 0.6667, 0.6667, 0.117], ["N", 0.8333, 1.0, 0.117], ["N", 0.6667, 0.1667, 0.117], ["N", 0.8333, 0.5, 0.117], ["N", 0.0, 0.8333, 0.117], ["N", 1.0, 0.3333, 0.117], ["Ga", 0.1667, 0.6667, 0.1562], ["Ga", 0.3333, 1.0, 0.1562], ["Ga", 0.1667, 0.1667, 0.1562], ["Ga", 0.3333, 0.5, 0.1562], ["Ga", 0.5, 0.8333, 0.1562], ["Ga", 0.5, 0.3333, 0.1562], ["Ga", 0.6667, 0.6667, 0.1562], ["Ga", 0.8333, 1.0, 0.1562], ["Ga", 0.6667, 0.1667, 0.1562], ["Ga", 0.8333, 0.5, 0.1562], ["Ga", 0.0, 0.8333, 0.1562], ["Ga", 1.0, 0.3333, 0.1562], ["N", 0.0, 0.5, 0.1691], ["N", 0.1667, 0.8333, 0.1691], ["N", 0.0, 0.0, 0.1691], ["N", 0.1667, 0.3333, 0.1691], ["N", 0.3333, 0.6667, 0.1691], ["N", 0.3333, 0.1667, 0.1691], ["N", 0.5, 0.5, 0.1691], ["N", 0.6667, 0.8333, 0.1691], ["N", 0.5, 0.0, 0.1691], ["N", 0.6667, 0.3333, 0.1691], ["N", 0.8333, 0.6667, 0.1691], ["N", 0.8333, 0.1667, 0.1691], ["Ga", 0.0, 0.5, 0.2083], ["Ga", 0.1667, 0.8333, 0.2083], ["Ga", 0.0, 0.0, 0.2083], ["Ga", 0.1667, 0.3333, 0.2083], ["Ga", 0.3333, 0.6667, 0.2083], ["Ga", 0.3333, 0.1667, 0.2083], ["Ga", 0.5, 0.5, 0.2083], ["Ga", 0.6667, 0.8333, 0.2083], ["Ga", 0.5, 0.0, 0.2083], ["Ga", 0.6667, 0.3333, 0.2083], ["Ga", 0.8333, 0.6667, 0.2083], ["Ga", 0.8333, 0.1667, 0.2083], ["N", 0.1667, 0.6667, 0.2211], ["N", 0.3333, 1.0, 0.2211], ["N", 0.1667, 0.1667, 0.2211], ["N", 0.3333, 0.5, 0.2211], ["N", 0.5, 0.8333, 0.2211], ["N", 0.5, 0.3333, 0.2211], ["N", 0.6667, 0.6667, 0.2211], ["N", 0.8333, 1.0, 0.2211], ["N", 0.6667, 0.1667, 0.2211], ["N", 0.8333, 0.5, 0.2211], ["N", 0.0, 0.8333, 0.2211], ["N", 1.0, 0.3333, 0.2211], ["H", 0.3333, 1.0, 0.2416], ["H", 0.1667, 0.1667, 0.2416], ["H", 0.3333, 0.5, 0.2416], ["H", 0.5, 0.8333, 0.2416], ["H", 0.6667, 0.6667, 0.2416], ["H", 0.6667, 0.1667, 0.2416], ["H", 0.8333, 0.5, 0.2416], ["H", 0.0, 0.8333, 0.2416], ["H", 1.0, 0.3333, 0.2416], ["Mg", 0.6453, 0.9057, 0.7268], ["O", 0.6569, 0.6132, 0.7427], ["Mg", 0.3112, 0.8243, 0.9459], ["Mg", 0.1986, 0.9261, 0.6712], ["Mg", 0.3662, 0.5617, 0.6794], ["O", 0.4497, 0.3421, 0.8176], ["O", 0.0567, 0.7577, 0.782], ["O", 0.5326, 0.7095, 0.9068], ["O", 0.3615, 0.2534, 0.8744], ["O", 0.5015, 0.8815, 0.8648], ["Mg", 0.5183, 0.6874, 0.9456], ["O", 0.2962, 0.8764, 0.6989], ["Ba", 0.9626, 0.5958, 0.8684], ["O", 0.6921, 0.4422, 0.8698], ["Mg", 0.6516, 0.1458, 0.9442], ["Mg", 0.1765, 0.0408, 0.9512], ["Mg", 0.4799, 0.8481, 0.6135], ["Ba", 0.0755, 0.5255, 0.7796], ["O", 0.3637, 0.1926, 0.6004], ["Ba", 0.3588, 0.9971, 0.88], ["O", 0.3754, 0.4402, 0.65], ["O", 0.3899, 0.6126, 0.8299], ["O", 0.8343, 0.0249, 0.9083], ["O", 0.5204, 0.1374, 0.7782], ["Mg", 0.4669, 0.6096, 0.7383], ["Ba", 0.0323, 0.4258, 0.9408], ["O", 0.3452, 0.6644, 0.6007], ["Ba", 0.5207, 0.3508, 0.9289], ["O", 0.4817, 0.7822, 0.6502], ["Mg", 0.2429, 0.3354, 0.7524], ["Mg", 0.3344, 0.4363, 0.8123], ["O", 0.8374, 0.0207, 0.6612], ["Mg", 0.3768, 0.169, 0.7932], ["Ba", 0.6615, 0.3442, 0.6159], ["O", 0.4829, 0.9882, 0.9614], ["O", 0.0706, 0.7251, 0.6631], ["Mg", 0.0736, 0.8236, 0.9167], ["O", 0.0611, 0.1213, 0.8674], ["Mg", 0.9709, 0.1606, 0.8376], ["O", 0.3687, 0.8293, 0.7967], ["Mg", 0.4508, 0.93, 0.6738], ["O", 0.7954, 0.2779, 0.6497], ["Mg", 0.6585, 0.0454, 0.8479], ["O", 0.8605, 0.3281, 0.5868], ["Ba", 0.8675, 0.4836, 0.681], ["O", 0.8446, 0.2044, 0.8573], ["O", 0.2016, 0.7476, 0.9122], ["Mg", 0.78, 0.1469, 0.6779], ["O", 0.2926, 0.4271, 0.7165], ["O", 0.1738, 0.027, 0.9135], ["O", 0.8308, 0.1674, 0.9616], ["Mg", 0.1954, 0.1981, 0.8971], ["O", 0.6781, 0.8446, 0.9629], ["Ba", 0.2895, 0.5983, 0.8862], ["O", 0.2187, 0.0457, 0.8168], ["O", 0.9249, 0.043, 0.8014], ["Mg", 0.344, 0.0216, 0.615], ["O", 0.5143, 0.4973, 0.5999], ["Mg", 0.3403, 0.3462, 0.6136], ["Mg", 0.6412, 0.9065, 0.893], ["Ba", 0.6914, 0.2724, 0.7397], ["Mg", 0.9498, 0.2218, 0.8911], ["O", 0.1574, 0.8512, 0.9616], ["Mg", 0.5541, 0.9692, 0.7777], ["O", 0.619, 0.9922, 0.6943], ["Mg", 0.731, 0.2791, 0.8793], ["Mg", 0.1202, 0.131, 0.7935], ["O", 0.8532, 0.9547, 0.7217], ["Mg", 0.5238, 0.3101, 0.8514], ["O", 0.3685, 0.5061, 0.7742], ["O", 0.1673, 0.3399, 0.6022], ["O", 0.339, 0.1979, 0.9644], ["O", 0.5314, 0.6893, 0.7012], ["Ba", 0.8021, 0.0848, 0.6148], ["O", 0.6847, 0.3263, 0.9615], ["Ba", 0.6463, 0.5078, 0.7864], ["Mg", 0.4849, 0.6272, 0.6218], ["Mg", 0.752, 0.9037, 0.8177], ["O", 0.9195, 0.2754, 0.7038], ["O", 0.7635, 0.9045, 0.8566], ["O", 0.5169, 0.0253, 0.5994], ["Mg", 0.1106, 0.4304, 0.7129], ["O", 0.507, 0.7973, 0.7547], ["Mg", 0.2301, 0.1838, 0.8438], ["Ba", 0.2659, 0.8593, 0.7484], ["O", 0.5827, 0.176, 0.8445], ["Ba", 0.8764, 0.8321, 0.7626], ["O", 0.1438, 0.3348, 0.9093], ["O", 0.0028, 0.0158, 0.9646], ["Ba", 0.1149, 0.5957, 0.6232], ["O", 0.2594, 0.1797, 0.7652], ["O", 0.824, 0.3333, 0.7875], ["O", 0.1859, 0.8446, 0.6026], ["Ba", 0.0895, 0.2591, 0.6536], ["O", 0.5179, 0.5266, 0.9618], ["O", 0.0403, 0.2704, 0.758], ["Mg", 0.9088, 0.1444, 0.731], ["O", 0.9821, 0.0177, 0.6015], ["O", 0.9217, 0.7725, 0.8914], ["Ba", 0.9227, 0.8093, 0.6292], ["Ba", 0.6319, 0.6416, 0.8643], ["O", 0.6381, 0.8187, 0.6022], ["O", 0.1001, 0.5908, 0.7274], ["Mg", 0.1868, 0.8528, 0.8122], ["Mg", 0.1701, 0.6832, 0.6919], ["O", 0.7829, 0.7493, 0.6758], ["Mg", 0.9233, 0.9428, 0.6867], ["O", 0.1198, 0.0484, 0.6761], ["O", 0.7309, 0.0757, 0.7522], ["O", 0.9144, 0.385, 0.8998], ["Mg", 0.8416, 0.0045, 0.9465], ["O", 0.8506, 0.6009, 0.5986], ["Mg", 0.66, 0.205, 0.8085], ["O", 0.332, 0.6673, 0.961], ["O", 0.6809, 0.034, 0.8089], ["O", 0.1976, 0.7621, 0.845], ["Mg", 0.4674, 0.6968, 0.7909], ["Mg", 0.9192, 0.944, 0.8829], ["Mg", 0.6516, 0.8357, 0.6731], ["Mg", 0.6645, 0.6121, 0.7031], ["O", 0.156, 0.2797, 0.8203], ["O", 0.1711, 0.5216, 0.6756], ["O", 0.6353, 0.4177, 0.6985], ["Mg", 0.8607, 0.1659, 0.7829], ["Ba", 0.3849, 0.2605, 0.6877], ["O", 0.6033, 0.1386, 0.9065], ["Mg", 0.3753, 0.7807, 0.8344], ["O", 0.3816, 0.0361, 0.6529], ["O", 0.6633, 0.7256, 0.801]]}, "structure_after_r2scan": {"lattice_angstrom": [[9.567, 5.524, 0.0], [-9.567, 5.524, 0.0], [0.0, 0.0, 49.87]], "sites_fractional": [["Ga", 0.9791, 0.4824, 0.5607], ["Ga", 0.1656, 0.8334, 0.5658], ["Ga", 0.0015, 0.007, 0.565], ["Ga", 0.1689, 0.3338, 0.5651], ["Ga", 0.3327, 0.6609, 0.5642], ["Ga", 0.3385, 0.1697, 0.5639], ["Ga", 0.5091, 0.5018, 0.5626], ["Ga", 0.6637, 0.8307, 0.5649], ["Ga", 0.4989, 0.9987, 0.562], ["Ga", 0.6832, 0.3333, 0.5591], ["Ga", 0.8357, 0.6617, 0.5649], ["Ga", 0.8329, 0.1798, 0.5559], ["N", 0.1585, 0.6579, 0.553], ["N", 0.3313, 0.9987, 0.5505], ["N", 0.1713, 0.1696, 0.5507], ["N", 0.3372, 0.4981, 0.5504], ["N", 0.4968, 0.8299, 0.5502], ["N", 0.5098, 0.3332, 0.5503], ["N", 0.6736, 0.6713, 0.5506], ["N", 0.8292, 0.0039, 0.5509], ["N", 0.6591, 0.1597, 0.5465], ["N", 0.8333, 0.5053, 0.5463], ["N", 1.0, 0.8358, 0.5519], ["N", 0.009, 0.3351, 0.548], ["Ga", 0.1661, 0.6664, 0.512], ["Ga", 0.3325, 1.0, 0.5113], ["Ga", 0.1672, 0.1672, 0.5116], ["Ga", 0.3335, 0.4996, 0.5114], ["Ga", 0.5, 0.8327, 0.5112], ["Ga", 0.5006, 0.3332, 0.5109], ["Ga", 0.6684, 0.6675, 0.5114], ["Ga", 0.8326, 0.9983, 0.5111], ["Ga", 0.664, 0.1651, 0.5084], ["Ga", 0.8335, 0.5019, 0.5088], ["Ga", 1.0, 0.8334, 0.5122], ["Ga", 0.0036, 0.335, 0.5093], ["N", 0.0, 0.5, 0.4977], ["N", 0.1667, 0.8333, 0.4977], ["N", 0.0, 0.0, 0.4977], ["N", 0.1667, 0.3333, 0.4977], ["N", 0.3333, 0.6667, 0.4977], ["N", 0.3333, 0.1667, 0.4977], ["N", 0.5, 0.5, 0.4977], ["N", 0.6667, 0.8333, 0.4977], ["N", 0.5, 0.0, 0.4977], ["N", 0.6667, 0.3333, 0.4977], ["N", 0.8333, 0.6667, 0.4977], ["N", 0.8333, 0.1667, 0.4977], ["Ga", 0.0, 0.5, 0.4585], ["Ga", 0.1667, 0.8333, 0.4585], ["Ga", 0.0, 0.0, 0.4585], ["Ga", 0.1667, 0.3333, 0.4585], ["Ga", 0.3333, 0.6667, 0.4585], ["Ga", 0.3333, 0.1667, 0.4585], ["Ga", 0.5, 0.5, 0.4585], ["Ga", 0.6667, 0.8333, 0.4585], ["Ga", 0.5, 0.0, 0.4585], ["Ga", 0.6667, 0.3333, 0.4585], ["Ga", 0.8333, 0.6667, 0.4585], ["Ga", 0.8333, 0.1667, 0.4585], ["N", 0.1667, 0.6667, 0.4456], ["N", 0.3333, 1.0, 0.4456], ["N", 0.1667, 0.1667, 0.4456], ["N", 0.3333, 0.5, 0.4456], ["N", 0.5, 0.8333, 0.4456], ["N", 0.5, 0.3333, 0.4456], ["N", 0.6667, 0.6667, 0.4456], ["N", 0.8333, 1.0, 0.4456], ["N", 0.6667, 0.1667, 0.4456], ["N", 0.8333, 0.5, 0.4456], ["N", 0.0, 0.8333, 0.4456], ["N", 1.0, 0.3333, 0.4456], ["Ga", 0.1667, 0.6667, 0.4064], ["Ga", 0.3333, 1.0, 0.4064], ["Ga", 0.1667, 0.1667, 0.4064], ["Ga", 0.3333, 0.5, 0.4064], ["Ga", 0.5, 0.8333, 0.4064], ["Ga", 0.5, 0.3333, 0.4064], ["Ga", 0.6667, 0.6667, 0.4064], ["Ga", 0.8333, 1.0, 0.4064], ["Ga", 0.6667, 0.1667, 0.4064], ["Ga", 0.8333, 0.5, 0.4064], ["Ga", 0.0, 0.8333, 0.4064], ["Ga", 1.0, 0.3333, 0.4064], ["N", 0.0, 0.5, 0.3935], ["N", 0.1667, 0.8333, 0.3935], ["N", 0.0, 0.0, 0.3935], ["N", 0.1667, 0.3333, 0.3935], ["N", 0.3333, 0.6667, 0.3935], ["N", 0.3333, 0.1667, 0.3935], ["N", 0.5, 0.5, 0.3935], ["N", 0.6667, 0.8333, 0.3935], ["N", 0.5, 0.0, 0.3935], ["N", 0.6667, 0.3333, 0.3935], ["N", 0.8333, 0.6667, 0.3935], ["N", 0.8333, 0.1667, 0.3935], ["Ga", 0.0, 0.5, 0.3543], ["Ga", 0.1667, 0.8333, 0.3543], ["Ga", 0.0, 0.0, 0.3543], ["Ga", 0.1667, 0.3333, 0.3543], ["Ga", 0.3333, 0.6667, 0.3543], ["Ga", 0.3333, 0.1667, 0.3543], ["Ga", 0.5, 0.5, 0.3543], ["Ga", 0.6667, 0.8333, 0.3543], ["Ga", 0.5, 0.0, 0.3543], ["Ga", 0.6667, 0.3333, 0.3543], ["Ga", 0.8333, 0.6667, 0.3543], ["Ga", 0.8333, 0.1667, 0.3543], ["N", 0.1667, 0.6667, 0.3415], ["N", 0.3333, 1.0, 0.3415], ["N", 0.1667, 0.1667, 0.3415], ["N", 0.3333, 0.5, 0.3415], ["N", 0.5, 0.8333, 0.3415], ["N", 0.5, 0.3333, 0.3415], ["N", 0.6667, 0.6667, 0.3415], ["N", 0.8333, 1.0, 0.3415], ["N", 0.6667, 0.1667, 0.3415], ["N", 0.8333, 0.5, 0.3415], ["N", 0.0, 0.8333, 0.3415], ["N", 1.0, 0.3333, 0.3415], ["H", 0.3333, 1.0, 0.321], ["H", 0.1667, 0.1667, 0.321], ["H", 0.3333, 0.5, 0.321], ["H", 0.5, 0.8333, 0.321], ["H", 0.6667, 0.6667, 0.321], ["H", 0.6667, 0.1667, 0.321], ["H", 0.8333, 0.5, 0.321], ["H", 0.0, 0.8333, 0.321], ["H", 1.0, 0.3333, 0.321], ["Ga", 0.0014, 0.503, 0.0072], ["Ga", 0.1649, 0.838, 0.9981], ["Ga", 0.9952, 0.0013, 0.9998], ["Ga", 0.17, 0.331, 0.0065], ["Ga", 0.3369, 0.666, 0.9977], ["Ga", 0.3406, 0.1723, 0.9993], ["Ga", 0.5026, 0.4967, 0.9972], ["Ga", 0.6652, 0.8339, 0.9985], ["Ga", 0.495, 0.9951, 0.9976], ["Ga", 0.6633, 0.3269, 0.9967], ["Ga", 0.8304, 0.6684, 0.0062], ["Ga", 0.8238, 0.1591, 0.9975], ["N", 0.1692, 0.6704, 0.012], ["N", 0.3313, 0.9997, 0.0125], ["N", 0.1663, 0.164, 0.0138], ["N", 0.3351, 0.4999, 0.0125], ["N", 0.4979, 0.8307, 0.0126], ["N", 0.5062, 0.3367, 0.0129], ["N", 0.6641, 0.6664, 0.0133], ["N", 0.8307, 0.0006, 0.0131], ["N", 0.6633, 0.1631, 0.0123], ["N", 0.8316, 0.4993, 0.0125], ["N", 0.9989, 0.8342, 0.013], ["N", 0.9983, 0.3315, 0.0116], ["Ga", 0.1706, 0.6706, 0.052], ["Ga", 0.3346, 0.0007, 0.0512], ["Ga", 0.1673, 0.1643, 0.0527], ["Ga", 0.3363, 0.5025, 0.052], ["Ga", 0.5005, 0.8345, 0.0512], ["Ga", 0.501, 0.3339, 0.0513], ["Ga", 0.6641, 0.6671, 0.0522], ["Ga", 0.8322, 0.9996, 0.0516], ["Ga", 0.665, 0.1652, 0.0509], ["Ga", 0.8299, 0.498, 0.053], ["Ga", 0.0018, 0.8352, 0.0524], ["Ga", 0.9978, 0.3301, 0.0529], ["N", 0.0, 0.5, 0.0649], ["N", 0.1667, 0.8333, 0.0649], ["N", 0.0, 0.0, 0.0649], ["N", 0.1667, 0.3333, 0.0649], ["N", 0.3333, 0.6667, 0.0649], ["N", 0.3333, 0.1667, 0.0649], ["N", 0.5, 0.5, 0.0649], ["N", 0.6667, 0.8333, 0.0649], ["N", 0.5, 0.0, 0.0649], ["N", 0.6667, 0.3333, 0.0649], ["N", 0.8333, 0.6667, 0.0649], ["N", 0.8333, 0.1667, 0.0649], ["Ga", 0.0, 0.5, 0.1042], ["Ga", 0.1667, 0.8333, 0.1042], ["Ga", 0.0, 0.0, 0.1042], ["Ga", 0.1667, 0.3333, 0.1042], ["Ga", 0.3333, 0.6667, 0.1042], ["Ga", 0.3333, 0.1667, 0.1042], ["Ga", 0.5, 0.5, 0.1042], ["Ga", 0.6667, 0.8333, 0.1042], ["Ga", 0.5, 0.0, 0.1042], ["Ga", 0.6667, 0.3333, 0.1042], ["Ga", 0.8333, 0.6667, 0.1042], ["Ga", 0.8333, 0.1667, 0.1042], ["N", 0.1667, 0.6667, 0.117], ["N", 0.3333, 1.0, 0.117], ["N", 0.1667, 0.1667, 0.117], ["N", 0.3333, 0.5, 0.117], ["N", 0.5, 0.8333, 0.117], ["N", 0.5, 0.3333, 0.117], ["N", 0.6667, 0.6667, 0.117], ["N", 0.8333, 1.0, 0.117], ["N", 0.6667, 0.1667, 0.117], ["N", 0.8333, 0.5, 0.117], ["N", 0.0, 0.8333, 0.117], ["N", 1.0, 0.3333, 0.117], ["Ga", 0.1667, 0.6667, 0.1562], ["Ga", 0.3333, 1.0, 0.1562], ["Ga", 0.1667, 0.1667, 0.1562], ["Ga", 0.3333, 0.5, 0.1562], ["Ga", 0.5, 0.8333, 0.1562], ["Ga", 0.5, 0.3333, 0.1562], ["Ga", 0.6667, 0.6667, 0.1562], ["Ga", 0.8333, 1.0, 0.1562], ["Ga", 0.6667, 0.1667, 0.1562], ["Ga", 0.8333, 0.5, 0.1562], ["Ga", 0.0, 0.8333, 0.1562], ["Ga", 1.0, 0.3333, 0.1562], ["N", 0.0, 0.5, 0.1691], ["N", 0.1667, 0.8333, 0.1691], ["N", 0.0, 0.0, 0.1691], ["N", 0.1667, 0.3333, 0.1691], ["N", 0.3333, 0.6667, 0.1691], ["N", 0.3333, 0.1667, 0.1691], ["N", 0.5, 0.5, 0.1691], ["N", 0.6667, 0.8333, 0.1691], ["N", 0.5, 0.0, 0.1691], ["N", 0.6667, 0.3333, 0.1691], ["N", 0.8333, 0.6667, 0.1691], ["N", 0.8333, 0.1667, 0.1691], ["Ga", 0.0, 0.5, 0.2083], ["Ga", 0.1667, 0.8333, 0.2083], ["Ga", 0.0, 0.0, 0.2083], ["Ga", 0.1667, 0.3333, 0.2083], ["Ga", 0.3333, 0.6667, 0.2083], ["Ga", 0.3333, 0.1667, 0.2083], ["Ga", 0.5, 0.5, 0.2083], ["Ga", 0.6667, 0.8333, 0.2083], ["Ga", 0.5, 0.0, 0.2083], ["Ga", 0.6667, 0.3333, 0.2083], ["Ga", 0.8333, 0.6667, 0.2083], ["Ga", 0.8333, 0.1667, 0.2083], ["N", 0.1667, 0.6667, 0.2211], ["N", 0.3333, 1.0, 0.2211], ["N", 0.1667, 0.1667, 0.2211], ["N", 0.3333, 0.5, 0.2211], ["N", 0.5, 0.8333, 0.2211], ["N", 0.5, 0.3333, 0.2211], ["N", 0.6667, 0.6667, 0.2211], ["N", 0.8333, 1.0, 0.2211], ["N", 0.6667, 0.1667, 0.2211], ["N", 0.8333, 0.5, 0.2211], ["N", 0.0, 0.8333, 0.2211], ["N", 1.0, 0.3333, 0.2211], ["H", 0.3333, 1.0, 0.2416], ["H", 0.1667, 0.1667, 0.2416], ["H", 0.3333, 0.5, 0.2416], ["H", 0.5, 0.8333, 0.2416], ["H", 0.6667, 0.6667, 0.2416], ["H", 0.6667, 0.1667, 0.2416], ["H", 0.8333, 0.5, 0.2416], ["H", 0.0, 0.8333, 0.2416], ["H", 1.0, 0.3333, 0.2416], ["Mg", 0.6579, 0.8889, 0.7257], ["O", 0.6623, 0.564, 0.7379], ["Mg", 0.3111, 0.8149, 0.9462], ["Mg", 0.2159, 0.9252, 0.6731], ["Mg", 0.3944, 0.5898, 0.6746], ["O", 0.454, 0.3195, 0.8163], ["O", 0.0367, 0.7312, 0.7836], ["O", 0.5192, 0.6741, 0.9062], ["O", 0.3554, 0.2383, 0.8732], ["O", 0.4905, 0.8541, 0.8645], ["Mg", 0.514, 0.6722, 0.9453], ["O", 0.3165, 0.8844, 0.7026], ["Ba", 0.9535, 0.5806, 0.8712], ["O", 0.6895, 0.422, 0.8672], ["Mg", 0.6475, 0.1429, 0.9437], ["Mg", 0.1766, 0.0367, 0.9511], ["Mg", 0.4849, 0.8504, 0.6152], ["Ba", 0.0797, 0.5147, 0.7807], ["O", 0.36, 0.1898, 0.601], ["Ba", 0.3577, 0.9806, 0.8808], ["O", 0.3874, 0.4479, 0.6485], ["O", 0.3881, 0.587, 0.8299], ["O", 0.8174, 0.0001, 0.9079], ["O", 0.5057, 0.0971, 0.7775], ["Mg", 0.483, 0.5838, 0.7374], ["Ba", 0.0298, 0.4099, 0.9404], ["O", 0.3497, 0.6678, 0.6012], ["Ba", 0.5229, 0.3458, 0.9265], ["O", 0.4916, 0.7764, 0.6513], ["Mg", 0.2514, 0.3115, 0.7533], ["Mg", 0.3354, 0.4104, 0.8123], ["O", 0.8532, 0.0231, 0.6603], ["Mg", 0.3708, 0.1432, 0.7944], ["Ba", 0.6697, 0.3878, 0.6273], ["O", 0.482, 0.9819, 0.9614], ["O", 0.0879, 0.7233, 0.6665], ["Mg", 0.0771, 0.8134, 0.919], ["O", 0.0503, 0.0949, 0.868], ["Mg", 0.9675, 0.141, 0.8378], ["O", 0.3697, 0.7837, 0.7926], ["Mg", 0.4662, 0.9305, 0.6761], ["O", 0.8474, 0.2973, 0.6515], ["Mg", 0.6495, 0.019, 0.8481], ["O", 0.8263, 0.3331, 0.5851], ["Ba", 0.8946, 0.4854, 0.6877], ["O", 0.8351, 0.1776, 0.8574], ["O", 0.202, 0.7354, 0.9128], ["Mg", 0.805, 0.1502, 0.679], ["O", 0.3025, 0.4078, 0.7185], ["O", 0.1798, 0.016, 0.9138], ["O", 0.8248, 0.1567, 0.961], ["Mg", 0.1903, 0.1799, 0.8968], ["O", 0.6728, 0.8326, 0.9627], ["Ba", 0.2798, 0.5803, 0.8853], ["O", 0.2114, 0.0214, 0.8174], ["O", 0.9191, 0.0184, 0.8034], ["Mg", 0.3531, 0.0232, 0.6151], ["O", 0.5159, 0.495, 0.599], ["Mg", 0.3398, 0.347, 0.6129], ["Mg", 0.6334, 0.8616, 0.8908], ["Ba", 0.6768, 0.2299, 0.7397], ["Mg", 0.9394, 0.1975, 0.8914], ["O", 0.1561, 0.8441, 0.9615], ["Mg", 0.5543, 0.9313, 0.7769], ["O", 0.6392, 0.9955, 0.6947], ["Mg", 0.7247, 0.2611, 0.8788], ["Mg", 0.1086, 0.1207, 0.791], ["O", 0.8661, 0.9434, 0.7211], ["Mg", 0.5174, 0.2838, 0.8507], ["O", 0.382, 0.4779, 0.7742], ["O", 0.1666, 0.3445, 0.602], ["O", 0.3381, 0.1946, 0.9641], ["O", 0.549, 0.6872, 0.7006], ["Ba", 0.8102, 0.0993, 0.6147], ["O", 0.6872, 0.3244, 0.9614], ["Ba", 0.6545, 0.4782, 0.7856], ["Mg", 0.4958, 0.6306, 0.62], ["Mg", 0.7488, 0.8754, 0.8189], ["O", 0.9476, 0.2692, 0.7058], ["O", 0.7497, 0.866, 0.8578], ["O", 0.5198, 0.0219, 0.5989], ["Mg", 0.1379, 0.4326, 0.7132], ["O", 0.552, 0.7711, 0.7559], ["Mg", 0.2171, 0.1551, 0.844], ["Ba", 0.2553, 0.8749, 0.753], ["O", 0.571, 0.1458, 0.844], ["Ba", 0.8567, 0.8038, 0.7624], ["O", 0.1327, 0.3107, 0.9095], ["O", 0.0004, 0.0103, 0.964], ["Ba", 0.1188, 0.5994, 0.625], ["O", 0.2557, 0.1439, 0.7646], ["O", 0.8123, 0.3043, 0.7865], ["O", 0.1882, 0.8471, 0.6026], ["Ba", 0.1006, 0.2714, 0.6548], ["O", 0.5172, 0.5162, 0.962], ["O", 0.0475, 0.2324, 0.763], ["Mg", 0.9245, 0.1317, 0.7328], ["O", 0.983, 0.0259, 0.6002], ["O", 0.9219, 0.7565, 0.8951], ["Ba", 0.9498, 0.8302, 0.629], ["Ba", 0.6035, 0.6012, 0.8589], ["O", 0.6419, 0.8227, 0.602], ["O", 0.11, 0.5818, 0.729], ["Mg", 0.1437, 0.8236, 0.8156], ["Mg", 0.1932, 0.6887, 0.6955], ["O", 0.7985, 0.7532, 0.6734], ["Mg", 0.9403, 0.9429, 0.6862], ["O", 0.1357, 0.0466, 0.6751], ["O", 0.7373, 0.0567, 0.752], ["O", 0.9064, 0.363, 0.8999], ["Mg", 0.8341, 0.9918, 0.9461], ["O", 0.8463, 0.6115, 0.5998], ["Mg", 0.6473, 0.1718, 0.8078], ["O", 0.3312, 0.6593, 0.9613], ["O", 0.6729, 0.0037, 0.8091], ["O", 0.1841, 0.7277, 0.8432], ["Mg", 0.4743, 0.6665, 0.7906], ["Mg", 0.9076, 0.917, 0.8837], ["Mg", 0.6727, 0.8401, 0.672], ["Mg", 0.676, 0.6036, 0.6981], ["O", 0.1542, 0.2583, 0.8207], ["O", 0.1962, 0.5312, 0.6774], ["O", 0.6459, 0.421, 0.6833], ["Mg", 0.8554, 0.1405, 0.7842], ["Ba", 0.3903, 0.268, 0.6886], ["O", 0.5879, 0.1506, 0.9074], ["Mg", 0.3657, 0.7545, 0.8319], ["O", 0.393, 0.0197, 0.6525], ["O", 0.6668, 0.6923, 0.8035]]}, "definitions": "The barrier for holes is the channel's valence edge less the insulator's, and that for electrons is the insulator's conduction edge less the channel's. By our own rule, the glass's valence edge passes over one filled level for every 20 anions, which in oxides usually puts it 0.2 to 0.7 eV under the highest, and with nitrogen can put it further. Its conduction edge passes over up to as many empty levels that are spread over fewer than ten atoms.", "run_times": ["r²SCAN and HSE06 on the channel's crystal (4 atoms): 11 s on 16 vCPUs (Intel Xeon).", "melt, quench and vibrations of the glass with PET-MAD, 6 runs (114 atoms): 1,290 to 1,494 s each on 4 vCPUs (Intel Xeon).", "r²SCAN relaxation of the glass in the DFT code, 6 runs (114 atoms): 246 to 1,101 s each on 16 vCPUs (Intel Xeon).", "levels of the glass in the DFT code, once with HSE06 and twice with dielectric-dependent PBE0, 6 runs (114 atoms): 448 to 761 s each on 16 vCPUs (Intel Xeon).", "melt and quench of the insulator on the channel with PET-MAD, 10 runs (297 atoms): 540 to 1,644 s each on 16 vCPUs (AMD EPYC, Intel Xeon).", "r²SCAN relaxation of the stack in the DFT code, 10 runs (387 atoms): 394 to 1,120 s each on 16 vCPUs (Intel Xeon)."]}